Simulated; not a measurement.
{"formula": "BaYAgTe3", "space_group": "Cmcm", "property": "band gap", "method": {"name": "HSE06, without phonons or spin–orbit coupling, but for the values that name the coupling", "program": "dft", "known_error": "In our tests on 80 compounds of Cu or Ag, HSE06 missed the measured gap by 0.35 eV on average, and was usually too narrow."}, "notes": ["The change that spin–orbit coupling makes to the gap is from HSE06 made self-consistent with it.", "Coordinates of k are in the reciprocal axes of the conventional cell."], "structure": {"cell": {"a": 4.505, "b": 14.955, "c": 11.417}, "sites": [["Ag", "4c", 0, 0.4683, 0.25], ["Ba", "4c", 0, 0.7551, 0.25], ["Y", "4a", 0, 0, 0], ["Te", "4c", 0, 0.0797, 0.25], ["Te", "8f", 0, 0.3608, 0.0509]], "relaxed_in": "r²SCAN+rVV10", "starting_structure": "a measured one from the Crystallography Open Database"}, "values": {"band_gap_eV": 1.36, "gap_type": "indirect", "valence_top_at": "Γ", "conduction_bottom_at": "zone-boundary point k = (0, 1, 0)", "least_direct_gap_eV": 1.68, "least_direct_gap_at": "zone-boundary point k = (0, 1, 0)", "band_gap_with_spin_orbit_eV": 1.09, "least_direct_gap_with_spin_orbit_eV": 1.48}, "ground_state": {"method": "r²SCAN+rVV10", "program": "dft", "energy_above_hull_meV_per_atom": 0, "band_gap_eV": 1.02, "band_gap_with_spin_orbit_eV": 0.79, "magnetic_order": "none"}, "run_times": {"this_property": ["HSE06 single point (12 atoms, 48 k-points): 18 s on 32 vCPUs (AMD EPYC).", "HSE06 single point (12 atoms, 12 k-points): 14 s on 16 vCPUs (AMD EPYC).", "HSE06+SOC single point (12 atoms, 12 k-points): 78 s on 16 vCPUs (AMD EPYC).", "Together these used 34 vCPU-minutes."]}}